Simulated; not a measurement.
{"material": "amorphous Cu₅₀Zr₂₉Au₁₁Si₁₀", "family": "amorphous metals", "design": {"base": "Cu", "second": "Zr", "second_percent": 29, "third": "Au", "third_percent": 11, "fourth": "Si", "fourth_percent": 10}, "nominal_atomic_percent": {"Au": 11.0, "Cu": 50.0, "Si": 10.0, "Zr": 29.0}, "method": "One cell of this glass, which learned potentials quenched from the melt and DFT then relaxed. One cell's values scatter about the glass's. So fast a quench leaves more disorder than a real glass has, and the composition may really crystallise or unmix. VASP then calculated the cells in r²SCAN at one k-point, without spin. A cell counts as relaxed if no force is over 0.15 eV/Å. For the moduli, our DFT code relaxed the atoms of this cell further, to a tolerance of 0.01 eV/Å, in r²SCAN at one k-point, at VASP's volume and with spin treated as in VASP. No atom moved by more than 0.07 Å. Our DFT code then relaxed the atoms again under each of six strains, at ±1%. A cell gives no moduli if an atom then moves by over 0.15 Å. One k-point is coarse for a metal, so a finer mesh could move the moduli either way. The moduli are Voigt's averages, an upper bound. Neighbours are counted within the mean of their solid-angle shells, and their means are over the atoms. The mean bond length averages each kind of bond's median. The formation energy is from the elements' crystals and molecules, whose runs had their own cutoff and k-meshes, with no correction.", "check_against_measurements": {"summary": "Against measurements on amorphous metals, this method's mean error, and its root-mean-square error in a change, were: density 3% high and 9% (31 cases); Young's modulus 9% low and 17% (58 cases, and 2 with no value). Over amorphous materials of all sorts, they were 1% high and 2% for 50 bond lengths, and 1% high and 13% for 53 coordination numbers. No formation energy or thermal conductivity was compared. Magnetisations were compared almost only for alloys rich in Fe, Co and Ni. The spins start parallel, so a dilute alloy can keep a moment here and really be no ferromagnet, as Co₄₅Y₅₅ did, with 0.12 T. Moduli for which DFT relaxed the atoms under strain, as here, weren't compared with measurements. In those that were, a learned potential proposed how the atoms shift, which relaxes them less fully, and so gives stiffer values. So this record's method is probably further below measured moduli, on average, than that comparison shows.", "properties": {"density": {"bar": "missed, with an error in a change of 9%, against a bar of 5.5% and 80% for predicting no change", "least_change_taken_as_resolved": "10%"}, "Young's modulus": {"bar": "unchecked", "least_change_taken_as_resolved": "22%"}}}, "atoms_in_the_cell": {"Au": 11, "Cu": 49, "Si": 10, "Zr": 28}, "density_g_per_cm3": 8.72, "youngs_modulus_gpa": 97.189, "mean_coordination": 11.878, "mean_bond_length_angstrom": 2.787, "formation_energy_ev_per_atom": -0.24, "bulk_modulus_gpa": 135.805, "shear_modulus_gpa": 35.195, "failures": [], "structure_from_the_learned_potential": {"cubic_cell_side_angstrom": 11.559, "positions_angstrom": {"Au": [[0.26, 4.742, 5.276], [2.566, 5.207, 0.919], [0.183, 9.075, 6.79], [5.813, 2.861, 10.149], [3.25, 8.572, 5.587], [8.865, 6.134, 9.523], [7.771, 4.088, 5.83], [1.289, 8.832, 3.792], [0.178, 5.397, 2.429], [3.849, 9.941, 0.77], [3.212, 3.957, 5.482]], "Cu": [[8.463, 0.558, 8.761], [7.227, 10.142, 9.273], [4.97, 0.423, 11.009], [11.385, 10.33, 0.139], [3.785, 1.885, 7.002], [8.67, 11.172, 3.348], [3.645, 2.705, 0.079], [3.59, 1.304, 4.821], [1.891, 0.9, 3.308], [5.352, 4.58, 0.575], [6.245, 11.428, 1.601], [2.469, 5.63, 8.215], [10.647, 9.535, 2.57], [6.214, 9.506, 11.349], [5.534, 1.263, 3.433], [3.41, 2.013, 9.309], [2.005, 9.144, 10.7], [10.71, 3.329, 1.017], [3.807, 4.742, 10.092], [8.353, 8.503, 3.032], [1.639, 6.48, 10.378], [1.569, 10.556, 1.861], [3.672, 8.035, 2.423], [0.388, 11.022, 4.792], [7.952, 1.489, 6.462], [4.149, 6.293, 6.313], [1.479, 2.226, 1.165], [3.736, 0.812, 1.693], [1.336, 6.816, 6.299], [4.719, 6.656, 8.609], [10.776, 5.813, 0.026], [6.365, 5.414, 10.008], [5.755, 2.469, 5.556], [7.454, 0.96, 10.997], [11.059, 2.815, 8.348], [0.594, 10.509, 9.166], [9.988, 1.096, 4.821], [9.163, 5.798, 2.097], [1.99, 3.407, 7.812], [6.59, 7.806, 9.528], [7.709, 10.698, 6.582], [0.807, 3.089, 3.285], [7.759, 1.779, 4.038], [5.909, 2.219, 1.219], [8.485, 1.627, 1.717], [7.918, 8.254, 5.465], [6.643, 10.164, 4.337], [9.701, 9.944, 5.122], [8.554, 8.49, 10.657]], "Si": [[6.085, 9.184, 2.201], [10.022, 2.984, 6.343], [8.121, 6.181, 4.227], [1.147, 1.28, 8.678], [5.411, 0.056, 5.783], [10.209, 4.032, 10.184], [4.644, 5.937, 2.231], [9.748, 10.437, 9.764], [4.279, 10.025, 9.575], [9.807, 7.824, 1.05]], "Zr": [[11.125, 5.512, 7.87], [2.162, 0.291, 11.009], [5.007, 4.117, 7.707], [5.8, 0.657, 8.38], [11.153, 8.067, 10.005], [7.062, 6.92, 0.951], [2.466, 6.152, 3.943], [3.593, 3.227, 2.782], [2.491, 8.218, 8.296], [7.173, 6.295, 7.263], [8.664, 10.454, 0.812], [1.038, 7.821, 1.239], [9.121, 8.658, 7.766], [1.292, 3.683, 10.438], [5.536, 9.12, 7.154], [1.044, 1.971, 5.728], [11.028, 0.761, 2.305], [6.539, 4.227, 3.163], [3.921, 10.484, 3.674], [5.663, 7.399, 4.265], [8.209, 3.232, 8.573], [10.584, 7.331, 4.551], [9.662, 3.694, 3.619], [10.432, 1.307, 10.691], [10.549, 0.128, 7.257], [4.235, 7.313, 11.156], [8.031, 3.789, 0.252], [2.73, 11.062, 7.225]]}}, "structure_relaxed_by_dft": {"cubic_cell_side_angstrom": 11.561, "positions_angstrom": {"Au": [[0.245, 4.783, 5.328], [2.619, 5.282, 0.95], [0.145, 9.048, 6.8], [5.795, 2.889, 10.09], [3.252, 8.634, 5.638], [8.907, 6.159, 9.529], [7.671, 4.082, 5.878], [1.278, 8.843, 3.826], [0.156, 5.385, 2.439], [3.787, 9.881, 0.789], [3.197, 3.972, 5.447]], "Cu": [[8.485, 0.578, 8.734], [7.127, 10.266, 9.438], [5.07, 0.342, 10.976], [11.355, 10.323, 0.143], [3.767, 1.968, 6.986], [8.634, 11.128, 3.374], [3.676, 2.667, 0.065], [3.595, 1.297, 4.836], [1.884, 0.897, 3.354], [5.37, 4.564, 0.528], [6.189, 11.318, 1.633], [2.506, 5.667, 8.282], [10.645, 9.562, 2.583], [6.168, 9.455, 11.418], [5.53, 1.197, 3.414], [3.428, 1.989, 9.286], [1.942, 9.1, 10.741], [10.712, 3.339, 1.081], [3.816, 4.722, 10.072], [8.33, 8.502, 2.996], [1.589, 6.463, 10.391], [1.526, 10.632, 1.856], [3.668, 7.973, 2.458], [0.403, 11.038, 4.807], [8.005, 1.566, 6.515], [4.02, 6.318, 6.316], [1.489, 2.054, 1.167], [3.718, 0.788, 1.669], [1.392, 6.845, 6.306], [4.76, 6.694, 8.54], [10.765, 5.853, 0.049], [6.37, 5.435, 9.963], [5.775, 2.398, 5.532], [7.49, 1.031, 10.977], [11.081, 2.838, 8.379], [0.593, 10.481, 9.163], [9.922, 1.037, 4.879], [9.153, 5.749, 2.056], [1.975, 3.455, 7.857], [6.588, 7.871, 9.494], [7.746, 10.804, 6.311], [0.885, 3.125, 3.263], [7.74, 1.731, 4.07], [5.933, 2.153, 1.19], [8.465, 1.638, 1.743], [7.914, 8.285, 5.416], [6.55, 10.094, 4.219], [9.75, 9.928, 5.103], [8.538, 8.535, 10.645]], "Si": [[5.985, 9.007, 2.176], [10.018, 3.016, 6.369], [8.148, 6.132, 4.232], [1.149, 1.295, 8.687], [5.409, 0.024, 5.724], [10.266, 4.049, 10.226], [4.725, 5.912, 2.236], [9.741, 10.489, 9.797], [4.37, 10.028, 9.559], [9.79, 7.856, 1.063]], "Zr": [[11.265, 5.532, 7.949], [2.241, 0.214, 10.912], [5.056, 4.168, 7.632], [5.84, 0.697, 8.293], [11.096, 8.074, 9.969], [7.102, 6.886, 0.825], [2.432, 6.133, 3.914], [3.67, 3.232, 2.764], [2.448, 8.296, 8.335], [7.287, 6.365, 7.279], [8.629, 10.495, 0.809], [1.02, 7.823, 1.296], [8.978, 8.82, 7.783], [1.328, 3.65, 10.544], [5.589, 9.168, 7.16], [0.998, 1.992, 5.748], [10.976, 0.795, 2.369], [6.611, 4.179, 3.078], [3.872, 10.47, 3.647], [5.644, 7.277, 4.343], [8.259, 3.283, 8.639], [10.584, 7.29, 4.527], [9.663, 3.679, 3.71], [10.446, 1.324, 10.741], [10.58, 0.085, 7.263], [4.25, 7.291, 11.127], [8.051, 3.769, 0.225], [2.764, 11.12, 7.238]]}}, "run_times": ["tight r²SCAN relaxation in our DFT code, 6 runs (98 to 102 atoms): 39 to 103 s each on 16 vCPUs (AMD EPYC, Intel Xeon).", "r²SCAN relaxations in our DFT code at a strain of each sign, 28 runs (98 to 102 atoms): 64 to 137 s each on 16 vCPUs (AMD EPYC, Intel Xeon)."]}